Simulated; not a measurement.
{"formula": "Mo2NCl8", "space_group": "P2/c", "property": "band gap", "method": {"name": "HSE06, without phonons or spin–orbit coupling", "program": "dft", "known_error": "In our one test on a magnet of a 4d or 5d metal HSE06's gap was about 2 eV wider than the measured one, and in 44 magnetic insulators of 3d metals it missed by 0.7 eV on average."}, "notes": ["Whether the gap is direct is judged in the zone of the magnetic cell, which is twice as large as the crystal's primitive cell and folds its bands.", "An atomic sphere holds only a third to three quarters of a 4d or 5d ion's spin.", "The remaining notes are on the crystal's structure and ground state.", "A real form can lie above another if it is made at high pressure or temperature. DFT can also misrank two forms, as r²SCAN puts rutile above anatase, and hcp Co above bcc.", "r²SCAN+U+rVV10 can choose the wrong magnetic order, or give one to a crystal that really has none.", "A U can give moments to a compound with one d electron that really has none, as it does the metal SrVO₃, and VO₂, whose ions really pair."], "caution": "The crystal's structure or ground state is in some doubt; see the notes after the results.", "structure": {"cell": {"a": 10.021, "b": 6.267, "c": 17.819, "beta": 101.96}, "sites": [["Mo", "4g", 0.0598, 0.0486, 0.161], ["Mo", "4g", 0.3916, 0.176, 0.6245], ["N", "4g", 0.2018, 0.0567, 0.6416], ["Cl", "2e", 0, 0.7651, 0.25], ["Cl", "2f", 0.5, 0.0128, 0.25], ["Cl", "4g", 0.053, 0.3657, 0.1002], ["Cl", "4g", 0.1001, 0.1183, 0.9293], ["Cl", "4g", 0.1663, 0.1974, 0.2826], ["Cl", "4g", 0.2841, 0.3232, 0.5118], ["Cl", "4g", 0.3431, 0.4388, 0.7009], ["Cl", "4g", 0.4008, 0.3047, 0.8869], ["Cl", "4g", 0.4112, 0.1555, 0.0771]], "relaxed_in": "r²SCAN+U+rVV10 (U = 2.7 eV on Mo)", "starting_structure": "a measured one from the Crystallography Open Database"}, "values": {"band_gap_eV": 1.45, "gap_type": "direct", "least_direct_gap_eV": 1.45, "sizes_of_the_largest_moments_within_atomic_spheres_μB": {"Mo": 0.58}}, "ground_state": {"method": "r²SCAN+U+rVV10", "program": "dft", "energy_above_hull_meV_per_atom": 199, "band_gap_eV": 1.0, "magnetic_order": "antiferromagnetic"}, "notes_on_the_results": {"notes": ["The remaining notes are on the crystal's structure and ground state.", "The crystal's relaxation began in space group Pc with 44 atoms in the primitive cell, and ended within 0.03 Å of the higher symmetry of space group P2/c.", "Another structure of this formula, one built by analogy with a form of W₂NCl₈, in space group P-1, lies 11 meV per atom below the crystal.", "The gap in r²SCAN+U+rVV10 may be too narrow, but a U on Mo or W can also open a gap in a crystal that is really a metal."]}, "run_times": {"this_property": ["HSE06 single point with band energies, 2 runs (88 atoms, 2 k-points, bands at 1 k-point, spin-polarised): 1.9 to 2.2 min each on 32 vCPUs (AMD EPYC).", "PBEsol+U single point, 2 runs (88 atoms, 2 k-points, spin-polarised): 15 to 23 s each on 16 vCPUs (AMD EPYC).", "PBEsol+U search for the lowest filling of the orbitals (88 atoms, 2 k-points, spin-polarised, light settings): 12 min on 16 vCPUs (AMD EPYC).", "Together these used 5.4 vCPU-hours."]}}